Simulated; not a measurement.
{"step": "AlH(CH3)* → Al(CH3)* + H*", "face": "D0₂₃-ZrAl₃(110)", "about": "Part of a network of reactions for the thermal atomic layer deposition of ZrAl3 on itself. The slab was cut from the crystal at rev-vdW-DF2's lattice (a = 4.007, c = 17.296 Å), and is 8.6 Å thick, with its lowest 57% of atoms held and Al outermost. In rev-vdW-DF2 it had the lowest surface energy of 26 endings of 5 low-index faces that aren't polar, each in its smallest cell, at chemical potentials midway between those of the film's equilibria with its two neighbouring solids. In rev-vdW-DF2's tests of this slab with Cl, CO and an adatom, a finer k-mesh than the energies' moved an energy of adsorption by up to 0.03 eV (1.9%), a wider cell (where the site was the same) by 0.01 eV (0.7%), and more held layers by 0.05 eV (3.6%), where the percentages are of those energies' mean size. The film is taken to be this form of the crystal, though it may grow in another, or be amorphous.", "method": "Plane-wave PAW DFT in our DFT code. rev-vdW-DF2 made the structures and vibrations, from starts that learned potentials proposed, and r²SCAN+rVV10, optB88-vdW and RPBE are single points on those structures. optB88-vdW is close kin to rev-vdW-DF2, so their agreement shows little, and RPBE has no dispersion, so it binds large fragments too weakly. A star marks what is adsorbed. Each fragment is alone in its cell on a clean face, where a film that grows is crowded and rough. Energies are electronic, with no zero-point energy unless they say so. The slab is Al66Zr18, with its lowest 48 atoms held, in a cell of 1.47 nm² by 25 Å, with a dipole correction. Its k-mesh is 2×2 shifted for structures and 3×3 shifted for energies, which are extrapolated from a Gaussian smearing of 0.2 eV. Each energy had a search for lower electronic states. rev-vdW-DF2's also tested for a magnet, and the other methods have spin only where it found one. Wavenumbers are with the slab held still, so by the reduced mass the stretch of a bond to one of its atoms is too low, by up to about half where that atom is much the lighter. Reactants and products are each at their lowest found, and apart, from runs that aren't among those timed here. Atoms count as bonded within 1.22 times the sum of their covalent radii plus 0.1 Å, and hollows of different stacking aren't told apart.", "search": "The learned potential PET-MAD began 18 scans and 40 guesses with the bonds half made, and refined the lowest, which it also tried at 24 other places. Another learned potential climbed from 32 copies of the lowest tops. DFT tried 3 of the lowest paths, and a lower one may exist. Moves between sites and conformers are taken to be faster than the step. One calculator jumped between all these structures, which is the likely cause of any warning on its trajectory's energy.", "known_errors": ["Against 15 barriers of small molecules on Ru, Rh, Ir and NiAl, derived from measurements (three are those of functionals that match molecular beams, one of them RPBE), the mean absolute error was 0.41 eV (46% of the mean size) in rev-vdW-DF2, 0.50 (55%) in r²SCAN+rVV10, 0.35 (39%) in optB88-vdW and 0.16 (18%) in RPBE. On average rev-vdW-DF2 put the 7 from the gas 0.56 eV (77%) too low, the 5 splittings on the surface 0.29 eV (31%) too low and the 3 recombinations 0.28 eV (22%) too high. In rev-vdW-DF2, 29 differences between them of over 0.2 eV (0.87 on average) were 58% off, and 86% had the right sign. So rev-vdW-DF2 missed our pass mark (0.2 eV and 25%, with differences under 50% off and 85% right in sign). RPBE met it. Trends between faces are barely tested. No measured case had a halogen, a precursor or a large ligand, or was on Mo or a silicide.", "In all 26 whole reactions that were checked against tabulated enthalpies (of metal halides, carbonyls and RuO₄), all four methods put the way from the gaseous precursor to the film too far uphill, by a mean 1.6 to 1.9 eV a molecule (47% to 57% of the mean size). Their spread doesn't show this error, and how it's shared among the steps is unknown.", "A random 162 steps were searched again on PET-MAD alone, about three times as hard and from another seed. In rev-vdW-DF2 its top was over 0.1 eV lower (about 14% of a typical barrier) in 24, and that much higher in 11. Only 10 of the lower ones were converged saddles that lead to the products, and those were at most 0.5 eV lower.", "As a test of the program alone, VASP made r²SCAN+rVV10 single points on the same structures for 1099 steps of smaller fragments without spin. Its barriers differed from our DFT code's by a mean 0.004 eV (0.6% of their mean size), and by at most 0.03."], "outcome": "The top is a saddle that was converged on DFT's forces, with a negative curvature along its mode. DFT relaxations from its two sides gave the structures before and after it. Those could stop at 0.05 eV/Å, so either may be a shelf and no true minimum.", "top_above_the_reactants_eV": {"rev-vdW-DF2": 0.24, "r²SCAN+rVV10": 0.29, "optB88-vdW": 0.26, "RPBE": 0.24, "range": "0.05 eV, 19% of their mean size (0.05 eV without RPBE)"}, "reaction_energy_eV": {"rev-vdW-DF2": 0.05, "r²SCAN+rVV10": 0.0, "optB88-vdW": 0.09, "RPBE": 0.04, "range": "0.09 eV, of values near zero (0.09 eV without RPBE)", "signs": "too near zero to tell"}, "rates": {"about": "By transition-state theory, at kT/h over the highest in free energy of the top and the two sides, with no tunnelling, diffusion or count of equivalent paths. Where two fragments meet, a constant is per site, and is to be multiplied by both coverages. The adsorbate's atoms vibrate harmonically on a rigid slab, with imaginary modes and those under 50 cm⁻¹ raised to that, which understates the entropy of what is loosely bound.", "°C": [200, 300, 400], "forward": {"rev-vdW-DF2_zero_point_change_to_the_top_eV": -0.06, "rev-vdW-DF2_prefactor_over_the_top_at_300_°C_per_s": "3.0e+13", "log10_rate_constant_per_s": {"rev-vdW-DF2": [11.4, 11.8, 12.1], "r²SCAN+rVV10": [10.9, 11.4, 11.8], "optB88-vdW": [11.2, 11.7, 12.0], "RPBE": [11.4, 11.9, 12.2], "range": [0.5, 0.5, 0.4], "range_without_RPBE": [0.5, 0.4, 0.3]}}, "backward": {"rev-vdW-DF2_zero_point_change_to_the_top_eV": -0.03, "rev-vdW-DF2_prefactor_over_the_top_at_300_°C_per_s": "1.9e+13", "log10_rate_constant_per_s": {"rev-vdW-DF2": [11.5, 11.9, 12.1], "r²SCAN+rVV10": [10.5, 11.0, 11.4], "optB88-vdW": [11.7, 12.0, 12.3], "RPBE": [11.4, 11.8, 12.0], "range": [1.2, 1.0, 0.9], "range_without_RPBE": [1.2, 1.0, 0.9]}}}, "in_rev-vdW-DF2": {"apart": {"AlH(CH3)*": "Al to 3 Al and 1 Zr; H to 1 Al", "Al(CH3)*": "Al to 5 Al", "H*": "H to 2 Al"}, "along_the_path": {"before": {"eV_against_the_top_on_the_structures_mesh": -0.22, "parting_Al1–H6_Å": 1.85, "bonded": "Al to 3 Al and 1 Zr; H to 1 Al"}, "top": {"eV_against_the_top_on_the_structures_mesh": 0.0, "parting_Al1–H6_Å": 3.25, "bonded": "Al to 4 Al and 1 Zr; H to 1 Al"}, "after": {"eV_against_the_top_on_the_structures_mesh": -0.13, "parting_Al1–H6_Å": 3.75, "bonded": "Al to 4 Al and 1 Zr; H to 2 Al"}}, "at_the_top": {"bonds_to_the_slab_Å": {"Al1–Zr(s)": [2.69], "Al1–Al(s)": [2.9, 2.9, 2.97, 3.04], "H6–Al(s)": [1.65]}, "own_bonds_Å": {"Al1–C2": 1.97, "C2–H3": 1.1, "C2–H4": 1.1, "C2–H5": 1.1}, "bader_charge_e": -0.78, "bader_charges_e": {"Al1": 0.64, "C2": -0.74, "H3": 0.01, "H4": 0.01, "H5": 0.02, "H6": -0.72}, "work_function_eV": {"clean": 4.21, "with_it": 4.19}, "d_band_centre_of_the_bonded_atoms_when_clean_eV": 1.24, "largest_move_of_a_slab_atom_Å": 0.15, "wavenumbers_cm-1": "281i 26 50 75 115 156 211 440 620 627 637 1166 1393 1395 1577 2937 3011 3019", "structure_Å": "Al1 0.00 0.00 1.19; C2 0.04 -0.26 3.14; H3 0.92 -0.84 3.45; H4 -0.86 -0.81 3.47; H5 0.06 0.71 3.65; H6 0.12 3.24 1.51; Zr(s) 0.00 0.24 -1.49; Al(s) -0.58 2.71 0.12; Al(s) -2.56 0.73 0.04; Al(s) 2.64 -0.30 -0.30; Al(s) 0.60 -2.40 -0.32"}}, "run_times": ["a search for a fragment's poses with the learned potential PET-MAD (90 atoms): 244 s on 16 vCPUs (Intel Xeon).", "a search for a step's saddles with the learned potential PET-MAD (90 atoms): 577 s on 16 vCPUs (Intel Xeon).", "rev-vdW-DF2 search for a saddle and its ends in our DFT code, with the learned potential PET-MAD choosing the steps (90 atoms): 1,147 s on 16 vCPUs (Intel Xeon).", "rev-vdW-DF2 relaxation of a slab in our DFT code (84 atoms): 34 s on 16 vCPUs (Intel Xeon).", "rev-vdW-DF2 single point on a slab in our DFT code, with a search for lower electronic states, 3 runs (84 to 90 atoms): 63 to 600 s each on 16 vCPUs (AMD EPYC, Intel Xeon).", "r²SCAN+rVV10 single point on a slab in our DFT code, with a search for lower electronic states, 2 runs (84 to 90 atoms): 99 to 149 s each on 16 vCPUs (AMD EPYC).", "optB88-vdW single point on a slab in our DFT code, with a search for lower electronic states, 2 runs (84 to 90 atoms): 36 to 56 s each on 16 vCPUs (AMD EPYC).", "RPBE single point on a slab in our DFT code, with a search for lower electronic states, 2 runs (84 to 90 atoms): 31 to 34 s each on 16 vCPUs (AMD EPYC).", "searches for saddles and their ends with a learned potential, and not DFT (90 atoms): 17 s on one shared H100.", "rev-vdW-DF2 force constants of an adsorbate by finite differences in our DFT code (90 atoms): 894 s on 16 vCPUs (Intel Xeon)."]}